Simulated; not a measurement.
{"material": "amorphous SiO₂/largely crystalline HfO₂ with an oxide layer of 50% Gd and 50% Nb", "family": "dipole layers between amorphous silica and largely crystalline hafnia", "design": {"dopant": "Nb", "codopant": "Gd", "share": 50}, "added_cations_1e14_per_cm2": {"Gd": 3.63, "Nb": 3.63}, "method": "Learned potentials made this structure. NEP89 quenched the two films, and PET-MAD relaxed them, and then, with every mass set to 25 u, melted the middle of the stack at 5000 K, held it at 3200 K for 4.5 ps, cooled it to 1400 K in 9 ps and then to 100 K, and relaxed it. r²SCAN in VASP at 420 eV (PAW, Γ point, dipole correction) then relaxed it for up to 12 steps, towards 0.12 eV/Å. Atoms tagged 0 stayed where the potentials put them, and those tagged 2 moved as one body. A threshold shift is the vacuum step of a blank, which is the same stack with a layer of HfO₂, less this stack's. The learned potential is poor for open 4f shells, so it melted Y in place of Gd, and only the DFT relaxation tells the two apart. There Gd is trivalent, with its 4f electrons held in the core, so their levels are left out of the gap. Our DFT code has no PAW file of Eu, Gd or Yb with 4f in the core, so VASP calculated these cells. The undoped ones are our DFT code's.", "check_against_measurements": "This method missed its check: for six elements, differences between mean shifts were 0.32 V off, where 0.25 was allowed and predicting no change gives 0.44. That supports a large change's direction, and not its size. The other quantities are unchecked. Measured with Gd alone, in other stacks: about −0.35 V from a cap of unknown dose, though +0.11 V without the gate's silicon overlayer (Caraveo-Frescas et al., Applied Physics Letters, 2012). No measured shift was compared for Nb.", "limits": "There is no silicon channel, gate metal or fixed charge, and the layer was put at the interface by hand. The potentials have no explicit long-range electrostatics. PET-MAD's energies favour large dipoles more than r²SCAN's do, so it probably exaggerates differences between layers. The slab's free faces can set its gap. The melt's height is fixed by an assumed volume for each oxide, which the added thickness mostly repeats.", "note": "This is one small glass. Its step scatters from glass to glass by 0.6 to 1.2 V, depending on the layer, so only the mean of many is a prediction. A state's shares are of its weight inside VASP's PAW spheres, and another division would give other shares.", "zero_of_the_shifts": "The blank only adds HfO₂ to HfO₂, which should shift nothing, yet its vacuum step lies 0.26 ± 0.05 V from that of the stack with no layer, for an unknown cause. So the zero of these shifts is unsure by about that much, and those from the blank were mostly more negative than the measured ones. This layer's mean shift is negative from the blank and positive from the stack with no layer, so the calculation doesn't show which way it moves a threshold.", "threshold_shift_of_all_cells_V": {"mean": -0.213, "standard_error": 0.074, "cells": 127, "mean_from_the_stack_with_no_layer": 0.05}, "r2SCAN": {"vacuum_step_hafnia_less_silica_eV": -1.136, "slab_gap_eV": 2.947, "highest_filled_state_shares": {"Si": 0.0, "O": 0.93, "Hf": 0.07, "Nb": 0.0, "Gd": 0.0}, "lowest_empty_state_shares": {"Si": 0.0, "O": 0.15, "Hf": 0.04, "Nb": 0.79, "Gd": 0.02}, "threshold_shift_V": -0.558, "largest_force_left_eV_per_angstrom": 0.144, "dopants": {"Gd": {"effective_coordination_number": 4.97, "oxygen_bond_angstrom": 2.295, "share_of_its_oxygens_on_Si": 0.5, "share_of_its_oxygens_on_Hf": 0.45}, "Nb": {"effective_coordination_number": 4.92, "oxygen_bond_angstrom": 1.961, "share_of_its_oxygens_on_Si": 0.11, "share_of_its_oxygens_on_Hf": 0.68}}, "Si_O_Si_bridges": 43, "oxygens_on_one_Si": 10, "O_O_bonds": 0}, "structure_from_the_learned_potentials": {"cell_angstrom": [10.5, 10.5, 30.0], "elements": "Si O O O O O Si O O O O O Si Si O Si O O O Si O O O Si O Si Si Si O O Si Si O Si Si Si O O O Si Si O Si O O Si O O O O O Si O Si O O O O Si O Si O Si O O O O O O O O O O O O O O O Hf Hf O O O O O Hf Hf Hf Hf O O O O O O O Hf O Hf Hf O Hf O Hf Hf O O O O O Hf O O O O O O Hf O O O Hf O O Hf Hf O Hf O O Hf O Hf Hf O Hf O O O O O O Hf Hf O O O O Nb O Gd Gd O O O Gd O Nb Gd O O O O O O Nb Nb O", "tags": "110111110011111110000100100001110110001000001000001010101010001011100111111222121221212111212211212222212221112112122112121111122212212211122211111111111111111111111111", "positions_angstrom": [[9.726, 1.661, 11.873], [8.23, 4.812, 16.45], [5.498, 1.942, 8.006], [2.232, 8.91, 16.643], [8.121, 1.867, 11.712], [3.488, 8.164, 10.121], [2.541, 6.901, 9.636], [2.724, 3.235, 15.835], [8.62, 5.064, 6.906], [3.021, 6.167, 8.212], [3.049, 2.351, 12.577], [6.875, 4.132, 11.353], [3.643, 8.811, 11.625], [6.898, 2.752, 12.222], [4.652, 7.636, 15.698], [8.983, 9.369, 12.747], [5.149, 8.387, 12.16], [2.45, 4.68, 6.003], [6.457, 4.384, 8.235], [3.416, 8.642, 6.467], [3.221, 0.674, 7.646], [8.208, 5.712, 9.497], [1.993, 8.897, 7.263], [6.089, 3.212, 7.184], [8.951, 6.608, 14.378], [8.752, 9.887, 7.528], [2.376, 6.126, 6.697], [6.188, 8.374, 8.018], [5.011, 3.895, 6.18], [3.844, 1.711, 10.103], [2.283, 6.428, 12.535], [4.014, 1.49, 11.695], [9.232, 0.253, 6.229], [7.784, 5.438, 11.035], [9.721, 6.53, 12.971], [0.744, 7.982, 7.79], [3.233, 3.182, 7.999], [9.786, 8.64, 7.701], [1.071, 7.53, 9.315], [7.53, 5.58, 8.022], [8.826, 3.444, 6.807], [0.48, 1.343, 7.846], [0.002, 1.269, 6.286], [3.533, 9.895, 5.437], [2.442, 5.95, 10.969], [3.462, 3.5, 6.399], [7.404, 2.807, 6.336], [4.726, 8.61, 7.4], [8.807, 0.345, 8.847], [3.287, 2.171, 5.492], [9.879, 0.065, 12.197], [3.953, 1.818, 8.548], [10.383, 2.563, 12.983], [2.821, 0.724, 6.04], [3.177, 5.886, 13.728], [9.991, 2.781, 5.88], [7.183, 3.129, 13.813], [9.069, 2.975, 8.349], [6.494, 8.255, 11.216], [6.768, 6.92, 7.6], [9.789, 1.638, 8.906], [0.836, 6.633, 6.859], [2.457, 10.458, 16.067], [7.237, 9.408, 7.354], [3.651, 10.392, 11.819], [10.355, 1.882, 10.382], [6.919, 6.735, 11.486], [3.229, 7.18, 5.786], [1.272, 0.677, 5.526], [7.462, 9.267, 12.05], [9.098, 5.417, 11.971], [6.258, 8.573, 9.653], [0.794, 5.266, 20.264], [8.77, 5.422, 20.841], [8.788, 1.86, 20.872], [10.017, 5.369, 24.514], [1.96, 5.375, 24.553], [7.528, 3.627, 22.745], [2.341, 1.9, 18.999], [0.812, 0.12, 24.134], [1.681, 0.776, 17.306], [10.054, 3.619, 22.557], [1.961, 8.869, 24.554], [0.288, 5.578, 16.319], [4.761, 5.381, 24.495], [8.179, 0.11, 20.017], [3.392, 8.874, 23.019], [10.1, 3.483, 20.465], [2.546, 5.732, 19.31], [2.426, 10.401, 19.55], [4.763, 1.88, 24.497], [9.188, 6.57, 18.493], [10.054, 7.121, 22.557], [4.802, 7.126, 22.537], [9.839, 10.381, 18.746], [3.647, 3.727, 18.828], [8.645, 5.377, 23.041], [3.901, 8.832, 20.963], [8.644, 1.877, 23.041], [0.812, 7.122, 24.136], [7.53, 7.129, 22.746], [6.053, 0.129, 24.129], [4.761, 8.878, 24.493], [9.14, 6.965, 16.39], [0.813, 3.621, 24.136], [2.274, 0.121, 22.735], [4.802, 3.624, 22.541], [10.028, 8.684, 16.727], [3.54, 5.298, 20.915], [4.408, 1.198, 18.488], [6.054, 3.628, 24.128], [5.289, 9.17, 17.797], [6.179, 5.062, 20.385], [7.201, 5.379, 24.558], [3.526, 1.943, 20.883], [2.276, 3.624, 22.739], [10.017, 8.877, 24.513], [4.593, 0.191, 20.393], [6.721, 7.255, 18.983], [1.963, 1.87, 24.553], [4.039, 0.3, 15.937], [6.054, 7.129, 24.126], [5.908, 2.652, 16.579], [8.964, 3.765, 18.706], [5.441, 7.602, 20.568], [7.545, 5.375, 18.985], [8.95, 8.764, 20.8], [3.393, 1.874, 23.022], [7.204, 1.88, 24.563], [7.526, 0.13, 22.747], [5.009, 3.439, 20.512], [7.201, 8.88, 24.559], [3.392, 5.376, 23.021], [1.102, 9.44, 18.399], [2.273, 7.124, 22.734], [8.644, 8.88, 23.04], [1.248, 7.596, 19.3], [7.147, 7.542, 16.344], [7.376, 0.508, 18.146], [4.801, 0.127, 22.54], [10.021, 1.871, 24.51], [10.052, 0.117, 22.554], [10.02, 7.016, 20.347], [4.144, 3.988, 16.799], [2.523, 8.079, 12.541], [9.776, 2.377, 16.157], [6.736, 0.002, 15.664], [6.067, 1.783, 20.457], [5.587, 0.362, 17.191], [6.318, 9.5, 20.413], [6.472, 8.68, 14.572], [1.656, 2.328, 14.124], [9.691, 7.994, 12.278], [1.094, 3.542, 18.16], [4.186, 7.1, 19.042], [2.464, 6.89, 15.502], [8.619, 9.462, 14.319], [5.355, 7.15, 17.402], [8.946, 0.13, 16.496], [5.338, 4.794, 15.175], [5.569, 1.851, 12.073], [3.239, 5.799, 17.179], [0.792, 6.183, 13.174], [5.909, 5.258, 17.625], [0.986, 2.188, 20.351], [10.125, 3.909, 17.112], [6.827, 3.873, 15.5], [1.646, 0.282, 14.741]]}, "structure_after_r2SCAN": {"cell_angstrom": [10.5, 10.5, 30.0], "elements": "Si O O O O O Si O O O O O Si Si O Si O O O Si O O O Si O Si Si Si O O Si Si O Si Si Si O O O Si Si O Si O O Si O O O O O Si O Si O O O O Si O Si O Si O O O O O O O O O O O O O O O Hf Hf O O O O O Hf Hf Hf Hf O O O O O O O Hf O Hf Hf O Hf O Hf Hf O O O O O Hf O O O O O O Hf O O O Hf O O Hf Hf O Hf O O Hf O Hf Hf O Hf O O O O O O Hf Hf O O O O Nb O Gd Gd O O O Gd O Nb Gd O O O O O O Nb Nb O", "tags": "110111110011111110000100100001110110001000001000001010101010001011100111111222121221212111212211212222212221112112122112121111122212212211122211111111111111111111111111", "positions_angstrom": [[9.711, 1.537, 11.794], [8.422, 4.448, 16.232], [5.498, 1.942, 8.006], [2.279, 8.447, 16.541], [8.106, 1.674, 11.537], [3.519, 8.027, 10.141], [2.506, 6.845, 9.624], [2.752, 2.68, 15.825], [8.62, 5.064, 6.906], [3.021, 6.167, 8.212], [3.006, 2.126, 12.6], [6.933, 4.0, 11.275], [3.692, 8.659, 11.644], [6.917, 2.586, 12.095], [4.759, 7.186, 15.501], [9.115, 9.235, 12.64], [5.21, 8.25, 12.154], [2.45, 4.68, 6.003], [6.457, 4.384, 8.235], [3.416, 8.642, 6.467], [3.221, 0.674, 7.646], [8.224, 5.698, 9.484], [1.993, 8.897, 7.263], [6.089, 3.212, 7.184], [8.847, 6.538, 14.239], [8.752, 9.887, 7.528], [2.376, 6.126, 6.697], [6.188, 8.374, 8.018], [5.011, 3.895, 6.18], [3.806, 1.646, 10.091], [2.294, 6.224, 12.461], [3.999, 1.353, 11.669], [9.232, 0.253, 6.229], [7.825, 5.324, 11.006], [9.759, 6.41, 12.904], [0.744, 7.982, 7.79], [3.233, 3.182, 7.999], [9.786, 8.64, 7.701], [1.064, 7.536, 9.316], [7.53, 5.58, 8.022], [8.826, 3.444, 6.807], [0.48, 1.343, 7.846], [0.002, 1.269, 6.286], [3.533, 9.895, 5.437], [2.331, 5.821, 10.882], [3.462, 3.5, 6.399], [7.404, 2.807, 6.336], [4.726, 8.61, 7.4], [8.807, 0.345, 8.847], [3.287, 2.171, 5.492], [9.949, -0.07, 11.995], [3.953, 1.818, 8.548], [10.28, 2.378, 12.993], [2.821, 0.724, 6.04], [3.22, 5.536, 13.537], [9.991, 2.781, 5.88], [7.276, 2.893, 13.674], [9.069, 2.975, 8.349], [6.542, 8.136, 11.198], [6.768, 6.92, 7.6], [9.789, 1.638, 8.906], [0.836, 6.633, 6.859], [2.468, 9.971, 15.917], [7.237, 9.408, 7.354], [3.69, 10.241, 11.761], [10.393, 1.893, 10.36], [6.953, 6.607, 11.515], [3.229, 7.18, 5.786], [1.272, 0.677, 5.526], [7.562, 9.093, 12.018], [9.164, 5.278, 11.908], [6.279, 8.502, 9.655], [0.78, 4.814, 20.218], [8.764, 4.925, 20.668], [8.801, 1.374, 20.69], [9.994, 4.85, 24.323], [1.937, 4.856, 24.362], [7.505, 3.108, 22.554], [2.435, 1.424, 18.75], [0.789, -0.4, 23.943], [1.669, 0.31, 17.138], [10.032, 3.1, 22.365], [1.938, 8.35, 24.362], [0.392, 5.318, 16.072], [4.739, 4.862, 24.304], [8.189, -0.41, 19.877], [3.37, 8.355, 22.827], [10.057, 3.011, 20.308], [2.491, 5.144, 19.138], [2.493, 9.946, 19.346], [4.74, 1.361, 24.305], [9.241, 6.082, 18.335], [10.031, 6.602, 22.366], [4.78, 6.607, 22.345], [9.875, 9.891, 18.665], [3.75, 3.213, 18.639], [8.622, 4.858, 22.85], [3.881, 8.329, 20.781], [8.622, 1.358, 22.85], [0.79, 6.603, 23.944], [7.507, 6.61, 22.554], [6.03, -0.39, 23.937], [4.739, 8.359, 24.301], [9.208, 6.58, 16.318], [0.791, 3.102, 23.944], [2.251, -0.398, 22.544], [4.779, 3.105, 22.349], [10.102, 8.285, 16.625], [3.502, 4.717, 20.731], [4.475, 0.728, 18.32], [6.032, 3.109, 23.937], [5.268, 8.644, 17.693], [6.212, 4.455, 20.184], [7.179, 4.86, 24.367], [3.494, 1.438, 20.688], [2.254, 3.105, 22.547], [9.994, 8.358, 24.322], [4.601, -0.318, 20.219], [6.732, 6.719, 18.881], [1.941, 1.351, 24.362], [4.046, -0.174, 15.783], [6.032, 6.61, 23.934], [5.989, 2.18, 16.379], [9.046, 3.319, 18.506], [5.413, 7.111, 20.4], [7.568, 4.898, 18.847], [8.93, 8.246, 20.648], [3.371, 1.354, 22.83], [7.182, 1.361, 24.372], [7.503, -0.389, 22.555], [5.016, 2.898, 20.346], [7.179, 8.361, 24.368], [3.37, 4.857, 22.83], [1.126, 8.962, 18.281], [2.251, 6.605, 22.542], [8.621, 8.36, 22.848], [1.239, 7.114, 19.138], [7.227, 7.063, 16.298], [7.418, -0.002, 18.013], [4.778, -0.392, 22.348], [9.999, 1.352, 24.318], [10.03, -0.402, 22.363], [10.05, 6.517, 20.204], [4.211, 3.495, 16.647], [2.612, 7.865, 12.558], [10.086, 2.011, 16.039], [6.797, -0.55, 15.512], [6.059, 1.234, 20.341], [5.626, -0.169, 17.008], [6.308, 8.982, 20.237], [6.711, 8.088, 14.407], [1.559, 1.882, 14.12], [9.797, 7.846, 12.158], [1.313, 3.587, 18.018], [4.192, 6.519, 18.9], [2.427, 6.456, 15.363], [8.856, 9.331, 14.216], [5.343, 6.634, 17.229], [9.061, -0.245, 16.36], [5.31, 4.368, 15.011], [5.555, 1.744, 11.991], [3.408, 5.341, 16.962], [0.822, 6.073, 13.213], [6.065, 4.705, 17.394], [0.948, 1.789, 19.904], [10.258, 3.616, 16.945], [6.873, 3.537, 15.405], [1.642, -0.235, 14.59]]}, "run_times": ["melt and quench of 2 cells with the learned potential PET-MAD, 64 runs (168 atoms): 2,176 to 6,065 s each on 4 vCPUs (AMD EPYC, Intel Xeon).", "r²SCAN relaxation in VASP, 128 runs (168 atoms): 936 to 8,833 s each on 16 vCPUs (AMD EPYC, Intel Xeon).", "HSE06 single point in VASP, 4 runs (168 atoms): 1,689 to 2,091 s each on 16 vCPUs (AMD EPYC)."]}